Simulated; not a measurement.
{"material": "amorphous SiO₂/largely crystalline HfO₂ with an oxide layer of 50% Ag and 50% Sn", "family": "dipole layers between amorphous silica and largely crystalline hafnia", "design": {"dopant": "Ag", "codopant": "Sn", "share": 50}, "added_cations_1e14_per_cm2": {"Ag": 3.63, "Sn": 3.63}, "method": "Learned potentials made this structure. NEP89 quenched the two films, and PET-MAD relaxed them, and then, with every mass set to 25 u, melted the middle of the stack at 5000 K, held it at 3200 K for 4.5 ps, cooled it to 1400 K in 9 ps and then to 100 K, and relaxed it. r²SCAN at 500 eV (PAW, Γ point, dipole correction) then relaxed it for up to 12 steps, towards 0.12 eV/Å. Atoms tagged 0 stayed where the potentials put them, and those tagged 2 moved as one body. The undoped stacks' and crystalline oxides' values were calculated beforehand in the DFT code, with the same PAW files. A threshold shift is the vacuum step of a blank, which is the same stack with a layer of HfO₂, less this stack's.", "check_against_measurements": "This method missed its check: for six elements, differences between mean shifts were 0.32 V off, where 0.25 was allowed and predicting no change gives 0.44. That supports a large change's direction, and not its size. The other quantities are unchecked. No measured shift was compared for Ag. No measured shift was compared for Sn.", "limits": "There is no silicon channel, gate metal or fixed charge, and the layer was put at the interface by hand. The potentials have no explicit long-range electrostatics. PET-MAD's energies favour large dipoles more than r²SCAN's do, so it probably exaggerates differences between layers. The slab's free faces can set its gap. The melt's height is fixed by an assumed volume for each oxide, which the added thickness mostly repeats.", "note": "This is one small glass. Its step scatters from glass to glass by 0.6 to 1.2 V, depending on the layer, so only the mean of many is a prediction. A state's shares are as the DFT code divides it among the atoms, and another division would give other shares.", "zero_of_the_shifts": "The blank only adds HfO₂ to HfO₂, which should shift nothing, yet its vacuum step lies 0.26 ± 0.05 V from that of the stack with no layer, for an unknown cause. So the zero of these shifts is unsure by about that much, and those from the blank were mostly more negative than the measured ones.", "threshold_shift_of_all_cells_V": {"mean": -0.548, "standard_error": 0.089, "cells": 108, "mean_from_the_stack_with_no_layer": -0.274}, "r2SCAN": {"vacuum_step_hafnia_less_silica_eV": -0.731, "slab_gap_eV": 1.455, "highest_filled_state_shares": {"O": 0.43, "Si": 0.0, "Hf": 0.02, "Ag": 0.54, "Sn": 0.0}, "lowest_empty_state_shares": {"O": 0.54, "Si": 0.04, "Hf": 0.02, "Ag": 0.11, "Sn": 0.29}, "threshold_shift_V": -0.794, "largest_force_left_eV_per_angstrom": 0.107, "dopants": {"Ag": {"effective_coordination_number": 3.0, "oxygen_bond_angstrom": 2.284, "share_of_its_oxygens_on_Si": 0.5, "share_of_its_oxygens_on_Hf": 0.42}, "Sn": {"effective_coordination_number": 4.58, "oxygen_bond_angstrom": 2.015, "share_of_its_oxygens_on_Si": 0.47, "share_of_its_oxygens_on_Hf": 0.33}}, "Si_O_Si_bridges": 42, "oxygens_on_one_Si": 11, "O_O_bonds": 0}, "structure_from_the_learned_potentials": {"cell_angstrom": [10.5, 10.5, 29.0], "elements": "O Si Si O O O Si O O O O Si O Si Si O Si Si O O O Si Si O O O O O O O O O Si O O O Si Si O O O Si O O O O Si O Si O Si O O O O Si O O Si Si O O Si Si O O Si O Si O O O Hf O O Hf O O Hf O O O Hf Hf Hf O O Hf O O Hf O O Hf O O O Hf O O O O O O Hf Hf O O O O O O O O O O O Hf Hf O O O O O O Hf Hf O O Hf O O Hf Hf Hf O O O O Hf O Hf Hf Hf Ag O Ag O Sn Sn Sn O O Ag Sn Ag O O O O O O", "tags": "110111100111101011111011101101111001010000000011000001100111110010010000122122112221122122111222111111122111211212221221112122122211222221111221111111111111111111", "positions_angstrom": [[1.419, 2.292, 9.295], [1.61, 7.939, 9.363], [0.545, 3.571, 8.852], [1.775, 0.692, 11.348], [0.285, 4.454, 10.146], [7.923, 2.632, 11.923], [4.256, 2.862, 12.466], [4.433, 6.752, 5.265], [5.133, 9.379, 5.761], [8.886, 8.393, 11.525], [4.875, 5.548, 9.535], [9.54, 7.028, 10.894], [9.248, 0.467, 12.48], [8.955, 9.348, 6.901], [4.767, 10.182, 12.219], [5.259, 4.156, 5.321], [6.176, 10.495, 16.759], [9.459, 9.345, 12.705], [2.719, 5.95, 12.027], [5.44, 3.526, 11.607], [5.349, 6.835, 13.52], [8.358, 6.497, 8.155], [1.949, 9.657, 11.845], [4.224, 3.762, 13.795], [2.857, 3.0, 11.545], [4.256, 7.725, 7.702], [8.516, 6.472, 9.774], [10.012, 6.088, 12.116], [6.817, 6.023, 8.079], [4.59, 1.274, 12.622], [0.62, 9.196, 12.674], [6.055, 9.482, 12.84], [5.162, 0.628, 9.458], [9.848, 2.943, 7.878], [9.446, 10.3, 8.116], [3.332, 9.514, 12.692], [4.066, 5.213, 5.699], [2.456, 1.83, 10.424], [5.896, 3.523, 7.731], [5.955, 1.586, 5.806], [10.474, 4.151, 5.588], [6.244, 3.152, 6.185], [1.408, 8.662, 7.938], [2.59, 8.597, 5.698], [10.284, 9.016, 5.976], [8.441, 7.936, 7.475], [6.721, 2.893, 10.882], [9.446, 1.542, 10.081], [6.064, 0.06, 6.419], [7.864, 3.404, 5.999], [1.165, 8.214, 6.405], [2.559, 4.74, 5.251], [1.379, 4.453, 7.754], [7.608, 1.686, 7.953], [3.769, 1.46, 9.576], [1.242, 4.994, 6.203], [0.971, 6.608, 6.234], [2.512, 6.602, 9.26], [9.342, 1.887, 11.667], [8.915, 1.264, 8.576], [4.932, 9.938, 10.581], [6.319, 1.504, 10.188], [9.262, 3.897, 6.663], [3.867, 6.323, 8.492], [2.261, 8.884, 10.468], [5.434, 0.229, 7.919], [4.122, 8.143, 6.104], [0.211, 7.485, 9.909], [6.134, 4.733, 8.792], [9.126, 5.378, 7.305], [7.634, 10.082, 6.262], [3.843, 5.244, 7.298], [3.601, 2.24, 18.366], [5.468, 7.605, 21.932], [5.466, 10.328, 21.739], [0.285, 2.043, 18.095], [8.967, 7.605, 21.931], [7.219, 5.119, 23.693], [1.739, 4.62, 16.098], [7.354, 3.823, 19.721], [8.97, 10.328, 21.739], [0.217, 2.678, 23.743], [8.967, 3.826, 23.32], [8.928, 5.185, 19.631], [7.578, 2.661, 18.006], [3.716, 5.119, 23.694], [8.965, 2.354, 21.931], [3.641, 7.067, 18.008], [3.716, 7.927, 23.745], [7.217, 2.677, 23.749], [8.859, 10.243, 19.581], [0.128, 1.038, 20.09], [8.623, 6.473, 18.073], [8.969, 9.075, 23.322], [0.218, 7.927, 23.745], [0.218, 10.37, 23.696], [10.425, 9.105, 19.304], [2.056, 4.925, 19.703], [3.684, 6.26, 19.954], [7.132, 4.085, 9.878], [7.134, 6.29, 20.118], [7.336, 8.9, 20.04], [5.554, 3.065, 18.23], [0.216, 5.12, 23.694], [1.968, 3.825, 23.32], [6.912, 7.615, 18.501], [7.188, 9.625, 17.737], [3.211, 3.303, 16.728], [7.217, 10.368, 23.696], [8.984, 1.102, 18.0], [3.806, 3.691, 19.863], [8.969, 5.079, 21.736], [3.772, 0.744, 20.056], [1.968, 10.328, 21.739], [5.468, 5.079, 21.737], [5.468, 2.354, 21.933], [7.126, 1.055, 19.962], [5.468, 3.826, 23.32], [7.217, 6.49, 22.22], [7.285, 7.1, 15.818], [2.52, 8.54, 18.538], [0.265, 5.899, 20.119], [1.968, 2.353, 21.931], [5.53, 6.043, 18.025], [3.718, 2.678, 23.746], [3.717, 1.239, 22.222], [5.531, 4.71, 19.583], [7.218, 7.927, 23.747], [1.966, 5.079, 21.737], [1.968, 9.075, 23.321], [2.097, 5.711, 17.863], [5.674, 9.506, 15.592], [0.216, 6.489, 22.219], [5.468, 9.075, 23.322], [0.216, 1.239, 22.22], [1.967, 7.605, 21.929], [3.717, 10.369, 23.697], [8.594, 8.994, 14.039], [1.64, 3.164, 18.99], [1.694, 9.998, 19.545], [3.272, 6.14, 15.696], [7.216, 1.239, 22.222], [3.717, 6.49, 22.219], [5.583, 10.212, 19.63], [0.146, 2.519, 14.365], [4.975, 0.513, 17.771], [5.134, 7.108, 11.28], [7.636, 3.997, 16.451], [1.027, 4.762, 12.054], [3.625, 5.742, 13.796], [8.615, 5.681, 16.235], [10.47, 5.603, 15.85], [6.904, 1.377, 16.313], [8.449, 0.83, 14.858], [6.597, 8.264, 14.336], [5.415, 3.551, 15.774], [0.574, 2.86, 16.317], [9.468, 3.658, 18.455], [1.7, 4.58, 13.992], [1.937, 0.802, 18.036], [0.019, 2.827, 12.272], [5.065, 8.427, 18.791]]}, "structure_after_r2SCAN": {"cell_angstrom": [10.5, 10.5, 29.0], "elements": "O Si Si O O O Si O O O O Si O Si Si O Si Si O O O Si Si O O O O O O O O O Si O O O Si Si O O O Si O O O O Si O Si O Si O O O O Si O O Si Si O O Si Si O O Si O Si O O O Hf O O Hf O O Hf O O O Hf Hf Hf O O Hf O O Hf O O Hf O O O Hf O O O O O O Hf Hf O O O O O O O O O O O Hf Hf O O O O O O Hf Hf O O Hf O O Hf Hf Hf O O O O Hf O Hf Hf Hf Ag O Ag O Sn Sn Sn O O Ag Sn Ag O O O O O O", "tags": "110111100111101011111011101101111001010000000011000001100111110010010000122122112221122122111222111111122111211212221221112122122211222221111221111111111111111111", "positions_angstrom": [[1.368, 2.258, 9.268], [1.562, 7.911, 9.361], [0.545, 3.571, 8.852], [1.682, 0.657, 11.331], [0.246, 4.431, 10.143], [7.829, 2.586, 11.931], [4.164, 2.796, 12.44], [4.433, 6.752, 5.265], [5.133, 9.379, 5.761], [8.871, 8.385, 11.474], [4.863, 5.53, 9.521], [9.495, 7.003, 10.872], [9.131, 0.413, 12.468], [8.955, 9.348, 6.901], [4.681, 10.114, 12.198], [5.259, 4.156, 5.321], [5.659, 10.169, 16.713], [9.345, 9.299, 12.723], [2.514, 5.862, 12.124], [5.359, 3.507, 11.633], [4.992, 6.723, 13.59], [8.358, 6.497, 8.155], [1.837, 9.636, 11.878], [4.033, 3.663, 13.779], [2.795, 2.94, 11.499], [4.256, 7.725, 7.702], [8.464, 6.443, 9.771], [9.913, 6.055, 12.102], [6.817, 6.023, 8.079], [4.535, 1.215, 12.59], [0.52, 9.195, 12.733], [5.944, 9.36, 12.814], [5.104, 0.6, 9.453], [9.848, 2.943, 7.878], [9.446, 10.3, 8.116], [3.238, 9.487, 12.688], [4.066, 5.213, 5.699], [2.389, 1.771, 10.398], [5.896, 3.523, 7.731], [5.955, 1.586, 5.806], [10.474, 4.151, 5.588], [6.244, 3.152, 6.185], [1.408, 8.662, 7.938], [2.59, 8.597, 5.698], [10.284, 9.016, 5.976], [8.441, 7.936, 7.475], [6.637, 2.883, 10.893], [9.38, 1.515, 10.079], [6.064, 0.06, 6.419], [7.864, 3.404, 5.999], [1.165, 8.214, 6.405], [2.559, 4.74, 5.251], [1.379, 4.453, 7.754], [7.59, 1.677, 7.946], [3.686, 1.388, 9.53], [1.242, 4.994, 6.203], [0.971, 6.608, 6.234], [2.522, 6.609, 9.275], [9.231, 1.823, 11.661], [8.907, 1.269, 8.562], [4.873, 9.905, 10.563], [6.234, 1.512, 10.166], [9.262, 3.897, 6.663], [3.867, 6.323, 8.492], [2.138, 8.84, 10.511], [5.434, 0.229, 7.919], [4.122, 8.143, 6.104], [0.161, 7.389, 9.837], [6.134, 4.733, 8.792], [9.126, 5.378, 7.305], [7.634, 10.082, 6.262], [3.843, 5.244, 7.298], [3.039, 1.866, 18.319], [4.878, 7.202, 21.867], [4.877, 9.926, 21.674], [-0.268, 1.676, 18.047], [8.378, 7.202, 21.866], [6.63, 4.716, 23.628], [1.246, 4.3, 16.084], [6.773, 3.464, 19.692], [8.38, 9.925, 21.674], [-0.373, 2.275, 23.678], [8.378, 3.423, 23.255], [8.355, 4.809, 19.588], [7.027, 2.285, 18.016], [3.127, 4.716, 23.628], [8.376, 1.951, 21.866], [3.097, 6.707, 17.91], [3.127, 7.524, 23.68], [6.627, 2.274, 23.684], [8.295, 9.861, 19.503], [-0.456, 0.659, 20.018], [8.088, 6.095, 18.016], [8.379, 8.672, 23.257], [-0.372, 7.524, 23.68], [-0.372, 9.967, 23.631], [9.848, 8.725, 19.219], [1.493, 4.558, 19.648], [3.132, 5.863, 19.884], [7.088, 4.075, 9.906], [6.558, 5.925, 20.051], [6.749, 8.532, 19.978], [4.99, 2.701, 18.185], [-0.373, 4.717, 23.628], [1.378, 3.422, 23.255], [6.363, 7.235, 18.442], [6.655, 9.269, 17.68], [2.662, 2.947, 16.673], [6.628, 9.965, 23.631], [8.441, 0.723, 17.916], [3.234, 3.31, 19.806], [8.379, 4.676, 21.671], [3.185, 0.355, 19.981], [1.378, 9.925, 21.674], [4.878, 4.676, 21.672], [4.878, 1.951, 21.868], [6.546, 0.687, 19.866], [4.878, 3.423, 23.255], [6.627, 6.087, 22.155], [6.978, 6.859, 15.714], [1.976, 8.168, 18.512], [-0.312, 5.51, 20.061], [1.378, 1.95, 21.866], [4.993, 5.674, 17.95], [3.128, 2.275, 23.681], [3.127, 0.836, 22.156], [4.948, 4.345, 19.522], [6.628, 7.524, 23.682], [1.377, 4.676, 21.672], [1.378, 8.672, 23.256], [1.503, 5.37, 17.817], [5.221, 9.218, 15.492], [-0.373, 6.086, 22.154], [4.879, 8.672, 23.257], [-0.374, 0.836, 22.155], [1.377, 7.202, 21.864], [3.128, 9.966, 23.632], [8.426, 8.906, 14.01], [1.094, 2.791, 18.933], [1.121, 9.618, 19.474], [2.863, 5.954, 15.808], [6.627, 0.836, 22.157], [3.127, 6.087, 22.154], [5.011, 9.822, 19.565], [-0.168, 2.211, 14.322], [4.427, 0.143, 17.7], [4.691, 6.897, 11.382], [7.142, 3.661, 16.466], [0.852, 4.667, 12.086], [3.336, 5.587, 13.93], [8.139, 5.318, 16.184], [9.96, 5.218, 15.666], [6.38, 1.058, 16.292], [8.151, 0.512, 15.058], [6.341, 8.099, 14.305], [4.931, 3.139, 15.785], [0.036, 2.571, 16.296], [8.915, 3.256, 18.476], [1.473, 4.411, 14.02], [1.363, 0.421, 17.96], [-0.083, 2.756, 12.253], [4.522, 8.063, 18.652]]}, "run_times": ["melt and quench of 2 cells with the learned potential PET-MAD, 64 runs (162 atoms): 2,588 to 4,811 s each on 4 vCPUs (AMD EPYC, Intel Xeon).", "r²SCAN relaxation, 127 runs (162 atoms): 123 to 1,212 s each on 16 vCPUs (AMD EPYC, Intel Xeon).", "HSE06 single point, 3 runs (162 atoms): 427 to 565 s each on 16 vCPUs (AMD EPYC)."]}